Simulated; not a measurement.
{"material": "amorphous Y₀.₉B₀.₁O₁.₅ on GaN", "family": "amorphous insulators on GaN and silicon carbide", "design": {"channel": "GaN", "host": "Y", "guest": "B", "share": 0.1, "nitrogen": 0}, "what": "one cell of amorphous Y₀.₉B₀.₁O₁.₅", "formula": "Y36B4O60", "method": "Quenched from the melt with the learned potential PET-MAD, which also gave the vibrations, and relaxed with its cell in r²SCAN (our DFT code). The gap with vibrations is from one snapshot, so its difference from the gap at rest is noisy. A gap is at Γ. It passes over one filled level for every 20 anions, and up to as many empty ones that are spread over fewer than ten atoms. The optical permittivity is from r²SCAN in VASP.", "check_against_measurements": {"summary": "Barriers for holes were compared with 18 photoemission values from three groups, mostly of simple oxides on GaN. A change of insulator within one group's values was 0.63 eV off, against 1.03 eV for predicting no change, but among the metal oxides alone it was hardly better than predicting no change. Barriers for electrons failed the same check (1.6 eV off, no better than no change), and oxynitrides, the interface's own dipole and the other properties are unchecked.", "properties": {"barrier for holes": {"bar": "missed, with an error in a change of 0.63 eV, where 0.5 was allowed and predicting no change gives 1.03", "least_change_taken_as_resolved": "0.65 eV"}}, "failed": {"barrier for electrons": "an error in a change of 1.63 eV, against a bar of 0.50 and 1.60 for predicting no change"}}, "known_limit": "Against 12 measured cases on GaN and SiC, ten of this method's conduction edges were within about 0.8 eV, as often high as low. MgO's was about 3 eV too low, and that of an oxide of Al and Ti 1.5 eV too high. So a change in the barrier for electrons between insulators was no better than predicting none.", "caveats": ["By our own rule, a cell is partly crystallised if its cations' strongest Bragg peak is over half a perfect crystal's. Glassy ones have 0.15 to 0.4 of it, and some lie between.", "The hybrid's gaps of these glasses can miss those of real films by about 2 eV either way. Silica's is 9.9 eV against a measured 8.9 (Afanas'ev and Stesmans, 2000), and MgO's barriers on GaN are 2.3 eV for holes and 0.1 for electrons, against a measured 1.2 and 2.8 (Supardan and colleagues, 2019)."], "quench_ps": 14.1, "partly_crystallised": false, "density_g_cm3": 4.826, "optical_permittivity_zz": 3.699, "gap_ev": {"r2scan": 4.234, "hse06": 5.226, "dielectric_dependent_pbe0": 6.144, "dielectric_dependent_pbe0_with_vibrations": 5.643}, "cations": {"B": {"anions_around": 3.25, "median_bond_angstrom": 1.382}, "Y": {"anions_around": 6.194, "median_bond_angstrom": 2.289}}, "largest_force_left_ev_angstrom": 0.023, "structure_from_learned_potential": {"lattice_angstrom": [[11.365, 0.0, 0.0], [0.0, 11.365, 0.0], [0.0, 0.0, 11.365]], "sites_fractional": [["O", 0.1409, 0.8053, 0.8803], ["Y", 0.9525, 0.1992, 0.838], ["Y", 0.7787, 0.024, 0.626], ["O", 0.3181, 0.3107, 0.6924], ["Y", 0.6286, 0.744, 0.5139], ["O", 0.7614, 0.1332, 0.7918], ["Y", 0.1616, 0.64, 0.4198], ["Y", 0.5347, 0.0192, 0.3354], ["O", 0.8482, 0.3832, 0.8821], ["Y", 0.2444, 0.6949, 0.0005], ["Y", 0.7284, 0.792, 0.0969], ["O", 0.6529, 0.8708, 0.661], ["O", 0.8046, 0.4458, 0.4052], ["O", 0.9281, 0.9724, 0.4872], ["O", 0.6617, 0.8809, 0.9328], ["Y", 0.507, 0.8434, 0.7932], ["O", 0.1043, 0.5526, 0.0047], ["O", 0.0431, 0.0155, 0.1799], ["Y", 0.2246, 0.967, 0.8314], ["O", 0.8222, 0.9513, 0.1236], ["O", 0.0002, 0.749, 0.3682], ["Y", 0.4557, 0.724, 0.265], ["O", 0.3707, 0.36, 0.0375], ["O", 0.5185, 0.2956, 0.4745], ["O", 0.3437, 0.5748, 0.8747], ["O", 0.884, 0.8945, 0.7229], ["O", 0.1557, 0.5054, 0.7532], ["O", 0.6328, 0.4401, 0.9953], ["O", 0.0314, 0.511, 0.491], ["Y", 0.0799, 0.1001, 0.517], ["Y", 0.5042, 0.5756, 0.99], ["Y", 0.4342, 0.9793, 0.0369], ["O", 0.3357, 0.842, 0.7102], ["O", 0.5582, 0.592, 0.3989], ["O", 0.5566, 0.4685, 0.7201], ["O", 0.6605, 0.3473, 0.2271], ["Y", 0.2676, 0.4317, 0.1899], ["O", 0.121, 0.5342, 0.2651], ["Y", 0.7278, 0.0627, 0.9798], ["Y", 0.4641, 0.4823, 0.5312], ["O", 0.4428, 0.0206, 0.5122], ["O", 0.107, 0.2968, 0.9061], ["O", 0.2507, 0.029, 0.0434], ["Y", 0.2756, 0.6572, 0.7061], ["B", 0.8845, 0.7213, 0.3636], ["O", 0.1816, 0.9906, 0.4054], ["Y", 0.9732, 0.801, 0.5835], ["Y", 0.0047, 0.8917, 0.0107], ["Y", 0.997, 0.5115, 0.8507], ["O", 0.2178, 0.0554, 0.6501], ["Y", 0.7977, 0.3418, 0.0696], ["Y", 0.2069, 0.9212, 0.2333], ["O", 0.8802, 0.4749, 0.1723], ["Y", 0.0013, 0.3753, 0.3263], ["O", 0.2983, 0.7677, 0.3718], ["O", 0.1053, 0.2735, 0.459], ["Y", 0.2953, 0.8952, 0.5233], ["Y", 0.998, 0.6249, 0.148], ["O", 0.7076, 0.0762, 0.4178], ["O", 0.1544, 0.7583, 0.5808], ["O", 0.423, 0.038, 0.8278], ["O", 0.9645, 0.3688, 0.6766], ["Y", 0.8798, 0.0305, 0.2948], ["Y", 0.7806, 0.7511, 0.7992], ["O", 0.6016, 0.6569, 0.1433], ["O", 0.8764, 0.7293, 0.9884], ["B", 0.5845, 0.5943, 0.7168], ["O", 0.3798, 0.3933, 0.3522], ["Y", 0.5265, 0.2696, 0.1124], ["Y", 0.157, 0.397, 0.593], ["Y", 0.7175, 0.2698, 0.4024], ["B", 0.8876, 0.2857, 0.6322], ["Y", 0.6738, 0.3394, 0.8174], ["Y", 0.8551, 0.5186, 0.5744], ["O", 0.8245, 0.7072, 0.47], ["O", 0.8821, 0.2178, 0.309], ["O", 0.1178, 0.7823, 0.1276], ["O", 0.1281, 0.3017, 0.1934], ["Y", 0.2717, 0.39, 0.8677], ["O", 0.6975, 0.6131, 0.6535], ["O", 0.9267, 0.1717, 0.6296], ["Y", 0.3938, 0.1364, 0.6581], ["O", 0.4882, 0.6571, 0.6444], ["O", 0.5963, 0.6582, 0.8307], ["O", 0.4107, 0.8045, 0.9645], ["O", 0.456, 0.2052, 0.2937], ["B", 0.4476, 0.295, 0.3724], ["O", 0.9246, 0.6426, 0.7192], ["O", 0.5791, 0.0714, 0.1287], ["O", 0.891, 0.179, 0.0228], ["O", 0.5947, 0.8362, 0.3503], ["Y", 0.7039, 0.5349, 0.2678], ["O", 0.2832, 0.5407, 0.5433], ["O", 0.3582, 0.604, 0.1392], ["Y", 0.1014, 0.1653, 0.0685], ["O", 0.4031, 0.9124, 0.2143], ["O", 0.7745, 0.3185, 0.6062], ["O", 0.829, 0.703, 0.2574], ["O", 0.6363, 0.2254, 0.9654], ["O", 0.0519, 0.0433, 0.8976]]}, "structure_after_r2scan": {"lattice_angstrom": [[11.449, 0.243, -0.161], [0.243, 11.439, 0.238], [-0.161, 0.238, 11.057]], "sites_fractional": [["O", 0.1215, 0.8145, 0.8454], ["Y", 0.951, 0.1995, 0.8299], ["Y", 0.7812, 0.0092, 0.6413], ["O", 0.3125, 0.3082, 0.7013], ["Y", 0.6372, 0.7419, 0.5122], ["O", 0.7564, 0.1383, 0.7887], ["Y", 0.1449, 0.6573, 0.412], ["Y", 0.5431, 0.018, 0.3388], ["O", 0.8342, 0.3852, 0.8739], ["Y", 0.2318, 0.6984, 0.9831], ["Y", 0.711, 0.8057, 0.1303], ["O", 0.6625, 0.8564, 0.6707], ["O", 0.8256, 0.4297, 0.4023], ["O", 0.9445, 0.9554, 0.5545], ["O", 0.6258, 0.8953, 0.9552], ["Y", 0.5017, 0.8495, 0.7867], ["O", 0.1063, 0.5529, 0.0055], ["O", 0.0535, 0.0101, 0.145], ["Y", 0.2375, 0.9704, 0.8277], ["O", 0.8301, 0.95, 0.1274], ["O", 0.9778, 0.7715, 0.3359], ["Y", 0.455, 0.7221, 0.2649], ["O", 0.3833, 0.3778, 0.0389], ["O", 0.481, 0.2809, 0.4997], ["O", 0.3421, 0.5779, 0.872], ["O", 0.872, 0.894, 0.8034], ["O", 0.1572, 0.514, 0.7499], ["O", 0.6311, 0.4468, 0.0761], ["O", 0.0318, 0.5218, 0.4879], ["Y", 0.0636, 0.1105, 0.5055], ["Y", 0.4979, 0.5675, 0.0003], ["Y", 0.4464, 0.9864, 0.0295], ["O", 0.3339, 0.8396, 0.697], ["O", 0.5692, 0.5901, 0.3964], ["O", 0.5476, 0.4691, 0.7255], ["O", 0.6922, 0.3025, 0.2459], ["Y", 0.2643, 0.4431, 0.1839], ["O", 0.1179, 0.5383, 0.2649], ["Y", 0.7236, 0.0672, 0.9837], ["Y", 0.4691, 0.481, 0.5217], ["O", 0.43, 0.0038, 0.4969], ["O", 0.0992, 0.3091, 0.8999], ["O", 0.2664, 0.0534, 0.0355], ["Y", 0.2918, 0.6528, 0.6906], ["B", 0.8744, 0.72, 0.3611], ["O", 0.1371, 0.9846, 0.3772], ["Y", 0.005, 0.8065, 0.6802], ["Y", 0.9846, 0.9014, 0.9843], ["Y", 0.0024, 0.491, 0.8555], ["O", 0.2155, 0.0558, 0.6321], ["Y", 0.8006, 0.3347, 0.0657], ["Y", 0.2171, 0.9168, 0.2083], ["O", 0.889, 0.4662, 0.1611], ["Y", 0.0112, 0.3822, 0.3236], ["O", 0.2877, 0.7754, 0.358], ["O", 0.1242, 0.2806, 0.4604], ["Y", 0.2749, 0.9017, 0.5121], ["Y", 0.9851, 0.6326, 0.1393], ["O", 0.6951, 0.0687, 0.4596], ["O", 0.1537, 0.755, 0.5771], ["O", 0.4287, 0.0415, 0.8042], ["O", 0.9666, 0.368, 0.6723], ["Y", 0.9406, 0.9843, 0.292], ["Y", 0.7678, 0.734, 0.8222], ["O", 0.5902, 0.6667, 0.138], ["O", 0.8557, 0.7301, 0.0076], ["B", 0.5801, 0.5925, 0.7173], ["O", 0.4072, 0.4001, 0.3312], ["Y", 0.536, 0.2755, 0.1295], ["Y", 0.1624, 0.4044, 0.5912], ["Y", 0.7639, 0.2398, 0.4162], ["B", 0.8807, 0.2999, 0.6274], ["Y", 0.674, 0.3259, 0.7923], ["Y", 0.8588, 0.5296, 0.5695], ["O", 0.83, 0.7097, 0.475], ["O", 0.927, 0.1697, 0.3466], ["O", 0.1113, 0.7861, 0.1072], ["O", 0.136, 0.3074, 0.1862], ["Y", 0.2754, 0.393, 0.8681], ["O", 0.6955, 0.6035, 0.6612], ["O", 0.9071, 0.1846, 0.6097], ["Y", 0.3872, 0.1422, 0.6314], ["O", 0.4903, 0.6579, 0.6327], ["O", 0.5851, 0.6542, 0.8351], ["O", 0.367, 0.8349, 0.9433], ["O", 0.4537, 0.1995, 0.3022], ["B", 0.4447, 0.2896, 0.3777], ["O", 0.9193, 0.6414, 0.7389], ["O", 0.583, 0.0772, 0.1313], ["O", 0.8943, 0.1721, 0.0147], ["O", 0.6147, 0.833, 0.3316], ["Y", 0.703, 0.5134, 0.2547], ["O", 0.2875, 0.5406, 0.5266], ["O", 0.352, 0.6171, 0.1337], ["Y", 0.1115, 0.1718, 0.0607], ["O", 0.4135, 0.911, 0.2074], ["O", 0.7677, 0.3422, 0.6124], ["O", 0.8161, 0.6757, 0.2632], ["O", 0.6429, 0.245, 0.9687], ["O", 0.0654, 0.0534, 0.8807]]}, "run_times": ["r²SCAN and HSE06 on the channel's crystal in our DFT code (4 atoms): 11 s on 16 vCPUs (Intel Xeon).", "melt, quench and vibrations of the glass with PET-MAD, 6 runs (100 atoms): 1,810 to 1,949 s each on 4 vCPUs (AMD EPYC).", "r²SCAN relaxation of the glass in our DFT code, 6 runs (100 atoms): 137 to 576 s each on 16 vCPUs (Intel Xeon).", "levels of the glass in our DFT code, once with HSE06 and twice with dielectric-dependent PBE0, 6 runs (100 atoms): 255 to 721 s each on 16 vCPUs (Intel Xeon).", "melt and quench of the insulator on the channel with PET-MAD, 10 runs (282 atoms): 1,181 to 2,729 s each on 16 vCPUs (AMD EPYC).", "r²SCAN relaxation of the stack in our DFT code, 10 runs (372 atoms): 343 to 1,846 s each on 16 vCPUs (Intel Xeon)."]}